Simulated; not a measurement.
{"formula": "Zr6NbRh5", "space_group": "Immm", "property": "orbital make-up of the electronic states", "method": {"name": "r²SCAN, with Löwdin's projections of the states", "program": "our DFT code", "known_error": "In our tests on 61 crystals, our DFT code and VASP agreed within 0.05 eV on a centre and 1 point on a share nine times in ten, but another choice of orbitals often changes a share by 10 to 60% of itself, and typically moves a centre by 0.1 eV, or by 0.3 for an early metal's d and 0.7 for a metal's p."}, "notes": ["Our DFT code projects the states on free atoms' orbitals, made orthogonal by Löwdin's method, and our own script averages over energy, so counts and shares are approximate.", "A shell's centre is the mean energy of the middle 80% of its filled states, over all its element's atoms, and its marks are the means around their 10% and 90% points. Its count includes its share of the bonds, so a formally empty shell has one too.", "Energies are from the Fermi level, and states are counted down to −12 eV, or −17 for Zr 4d and Nb 4d. A shell may have gaps between its marks, so its centre is a mean and needn't be a level. Weight in a distant band can pull a mark far out, and the centre too.", "Densities of states are of both spins, and are converged to about 5%, except beside narrow peaks and in dips. Those at the Fermi level are averaged over about 0.1 eV, so beside a steep edge they take in its tail.", "The rest of the states lies in shells that aren't named, such as most elements' outer s, or in no orbital, as between the atoms. Most metals' empty p shells aren't projected on, so their neighbours' counts and shares take in part of that weight."], "structure": {"cell": {"a": 4.635, "b": 6.692, "c": 13.854}, "sites": [["Zr", "4g", 0, 0.2516, 0], ["Zr", "8l", 0, 0.2495, 0.3327], ["Nb", "2b", 0, 0.5, 0.5], ["Rh", "2c", 0.5, 0.5, 0], ["Rh", "4i", 0, 0, 0.168], ["Rh", "4j", 0.5, 0, 0.3313]], "relaxed_in": "r²SCAN", "starting_structure": "a calculated one from the Alexandria database"}, "values": {"filled_shells": {"Zr 4d": {"electrons_per_atom": 2.9, "centre_eV": -2.68, "lower_mark_eV": -4.5, "upper_mark_eV": -0.6}, "Nb 4d": {"electrons_per_atom": 4.6, "centre_eV": -1.46, "lower_mark_eV": -3.8, "upper_mark_eV": -0.5}, "Rh 4d": {"electrons_per_atom": 8.3, "centre_eV": -3.21, "lower_mark_eV": -4.4, "upper_mark_eV": -1.7}}, "states_at_the_fermi_level_per_eV_per_atom": 0.74, "mean_states_per_eV_per_atom_in_ranges_from_the_fermi_level": {"−1.5 to 0 eV": 0.72, "−0.3 to 0 eV": 0.57, "0 to 0.3 eV": 0.82, "0 to 1.5 eV": 1.08}, "shares_at_the_fermi_level_percent": {"Zr 4d": 45, "Rh 4d": 36, "Nb 4d": 7, "the rest": 12}, "states_at_the_fermi_level_per_eV_per_atom_of_its_element": {"Zr 4d": 0.67, "Nb 4d": 0.6, "Rh 4d": 0.64}}, "ground_state": {"method": "r²SCAN", "program": "our DFT code", "energy_above_hull_meV_per_atom": 41, "magnetic_order": "none"}, "notes_on_the_results": {"notes": ["Within 1.5 eV of the Fermi level the density of states, per eV and atom and averaged over about 0.1 eV, is highest (1.38) at +1.25 eV. Within 1.5 eV of the Fermi level it is lowest (0.50) at −0.25 eV."]}, "run_times": {"this_property": ["Our DFT code, r²SCAN single point with density of states (12 atoms, 8×8×8 k-mesh, 15×15×15 k-mesh for the density of states): 73 s on 16 vCPUs (AMD EPYC)."]}}